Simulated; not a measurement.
{"formula": "AuAsO4", "space_group": "C2/c", "property": "point defect", "of": {"defect": "W on As's site"}, "method": {"name": "DD-RSH-CAM supercell at one k-point, with the atoms held where r²SCAN left them after a search in PBEsol, and corrected for its size", "program": "VASP 6.6.1, with our DFT code for the band gap and the permittivities, and pydefect 0.10.1 for the correction", "known_error": "Seventeen donors' levels were 0.19 eV from measured ones on average, but the six deeper than 0.1 eV were 0.4 off and the worst 1.7."}, "notes": ["Charges from +1 to −1 were calculated, in a supercell of 48 atoms whose images lie 9.8 Å apart. There, at one mean-value k-point, away from Γ, VASP relaxed eight defect structures with PBEsol, and then, with r²SCAN, the best at each charge that the defect held. A relaxation stops, often at its first step in the second functional, once it is predicted to gain under 4 meV more in the first or 8 meV in the second, and that gain is counted. One that runs out of steps may have up to 50 meV left. The size correction (after Kumagai and Oba) uses a static permittivity of 5.1 to 6.9 by axis.", "Where W has a partly filled d or f shell, its levels are less sure, since its structures and spins are r²SCAN's, and a hybrid too can misplace such a shell.", "Only the nearest neighbours are listed, so longer bonds may be left out.", "The remaining notes are on the crystal's structure and ground state.", "In our tests on compounds of Rh, Ir, Pd, Pt or Au with oxygen or a halogen, the gap in r²SCAN was typically 30 to 50% narrower than HSE06's, which may itself be too wide."], "caution": "Some of these results are doubtful; see the notes after them.", "values": {"host_band_gap_eV": 5.65, "stable_charges": [1, 0, -1], "transition_levels": [{"charges": "+1/0", "above_valence_band_eV": 3.84, "below_conduction_band_eV": 1.81}, {"charges": "0/-1", "above_valence_band_eV": 5.02, "below_conduction_band_eV": 0.63}]}, "structure": {"cell": {"a": 8.031, "b": 5.879, "c": 7.849, "beta": 96.33}, "sites": [["Au", "4c", 0.25, 0.25, 0], ["As", "4e", 0, 0.0658, 0.25], ["O", "8f", 0.0212, 0.2291, 0.0743], ["O", "8f", 0.1808, 0.0861, 0.7826]], "relaxed_in": "r²SCAN", "starting_structure": "a calculated one from the Materials Project"}, "ground_state": {"method": "r²SCAN", "program": "our DFT code", "energy_above_hull_meV_per_atom": 0, "magnetic_order": "none"}, "notes_on_the_results": {"notes": ["VASP then ran DD-RSH-CAM on three of the defect's structures and on the perfect cell, with the atoms held. Those are the states that were stable in r²SCAN or might become so, and the hybrid hasn't tested any other charge. The valence-band top is the perfect cell's highest level, moved by r²SCAN's step from its k-point to the true top, and the gap of 5.7 eV is DD-RSH-CAM's by our DFT code. These values leave out spin–orbit coupling, which widens the ground state's gap by 0.02 eV. DD-RSH-CAM's share of exact exchange falls from 100% at short range to 25% at long range, which is the inverse of the crystal's electronic permittivity, and is half way between at 0.4 Å. Where a band edge is made of d levels whose shell isn't full, DD-RSH-CAM's gap can be far too wide: by 1 to 3 eV in the monoxides from MnO to NiO (Liu et al., 2020, J. Phys.: Condens. Matter 32, 015502). In our tests it is 0.7 eV too wide in TiO₂, whose shell is empty, and in LiCoO₂, whose cobalt has no moment, it is 6.5 eV where HSE06 gives 4.2.", "As the Fermi level rises through the gap, the defect's charge goes from +1 to 0, then −1. (+1/0) lies 3.84 eV above the valence-band top and 1.81 eV below the conduction-band bottom. (0/−1) lies 5.02 eV above the valence-band top and 0.63 eV below the conduction-band bottom.", "Counting from the valence-band top, the study from r²SCAN's energies, in HSE06's gap of 3.7 eV, has (+1/0) at 2.28 eV; (0/−1) at 3.13 eV. That puts (+1/0) 1.44 eV and (0/−1) 0.58 eV below HSE06's conduction-band bottom.", "At a charge of +1, it has 4 O at 1.80 Å, where As had 4 O at 1.70 Å. At a charge of 0, with one unpaired electron and 34% of the atoms' spin on one W, it has 4 O at 1.81 Å, where As had 4 O at 1.70 Å. At a charge of −1, it has 4 O at 1.81 Å, where As had 4 O at 1.70 Å.", "In the study in r²SCAN, the last electron at a charge of −1 is bound hardly more deeply, if at all, than one that traps itself in the perfect crystal, which gains 0.61 eV with its self-interaction avoided. So it may belong or pass to the host, and that charge may not be stable."]}, "run_times": {"this_property": ["Our DFT code, r²SCAN DFPT permittivity and Born charges with their ground state (12 atoms, 96 k-points, further k-points of its own for the field's response): 17 s on 16 vCPUs (AMD EPYC).", "Our DFT code, RPA@r²SCAN dielectric matrix at one q-point with its ground state (12 atoms, 3 k-points, 768 empty bands, 150 eV screening cutoff): 10 s on 16 vCPUs (AMD EPYC).", "Our DFT code, DD-RSH-CAM single point (12 atoms, 48 k-points): 67 s on 16 vCPUs (AMD EPYC).", "Our DFT code, DD-RSH-CAM's screened stand-in single point with band energies (12 atoms, 48 k-points, bands at 3 k-points): 62 s on 16 vCPUs (AMD EPYC).", "Our DFT code, r²SCAN single point (12 atoms, 48 k-points): 9 s on 4 vCPUs (AMD EPYC).", "Our DFT code, HSE06 single point with band energies (12 atoms, 48 k-points, bands at 3 k-points): 54 s on 16 vCPUs (AMD EPYC).", "Our DFT code, r²SCAN single point with band energies (12 atoms, 108 k-points, bands at 4 k-points): 12 s on 4 vCPUs (AMD EPYC).", "Our DFT code, r²SCAN DFPT Γ-point phonons, permittivity and Born charges with their ground state (12 atoms, 96 k-points, further k-points of its own for the field's response): 31 s on 16 vCPUs (AMD EPYC).", "pydefect, finite-size charge corrections, 10 runs: 2 to 3 s each on 4 vCPUs, summing to 23 s.", "Its runs, timed or not, include those on the perfect crystal, and the semilocal search for the defect's structures."]}}